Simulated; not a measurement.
{"formula": "Ca3SiO", "space_group": "Pnma", "property": "point defect", "of": {"defect": "Si on O's site"}, "method": {"name": "r²SCAN supercell at one k-point, searched from several starting structures in PBEsol, corrected for its size, and set against HSE06's band edges", "program": "VASP 6.6.1, with our DFT code for the band edges and the permittivity, and pydefect 0.10.1 for the correction", "known_error": "This sort of defect wasn't checked systematically, but donors' levels deeper than 0.1 eV were 0.4 eV from measured ones on average, and anion vacancies' 0.6 eV; formation energies were 0.5 eV off for Schottky and Frenkel pairs, nearly all in halides, and a like calculation of neutral oxygen vacancies was 0.8 eV off."}, "notes": ["Charges from 0 to −2 were calculated, in a supercell of 80 atoms whose images lie 13.3 Å apart. There, at one mean-value k-point, away from Γ, VASP relaxed nine defect structures with PBEsol, and then, with r²SCAN, the best at each charge that the defect held. A relaxation stops, often at its first step in the second functional, once it is predicted to gain under 4 meV more in the first or 8 meV in the second, and that gain is counted. One that runs out of steps may have up to 50 meV left. The size correction (after Kumagai and Oba) uses a static permittivity of 28 to 32 by axis, from our DFT code's perturbation theory with r²SCAN. That functional gives this crystal a direct gap of only 0.33 eV, so the permittivity is a rough one, from a coarse k-mesh that avoids the points of high symmetry.", "Only the nearest neighbours are listed, so longer bonds may be left out."], "caution": "Some of these results are doubtful; see the notes after them.", "values": {"stable_charges": null, "transition_levels": null, "formation_energy_with_fermi_level_at_valence_band_top_eV": null, "formation_energy_with_fermi_level_in_mid_gap_eV": null}, "structure": {"cell": {"a": 6.638, "b": 9.396, "c": 6.656}, "sites": [["Ca", "4c", -0.0016, 0.25, 0.035], ["Ca", "8d", 0.2366, 0.5177, 0.2634], ["Si", "4c", 0.0055, 0.25, 0.5009], ["O", "4a", 0, 0, 0]], "relaxed_in": "r²SCAN", "starting_structure": "a measured one from the Crystallography Open Database"}, "ground_state": {"method": "r²SCAN", "program": "our DFT code", "energy_above_hull_meV_per_atom": 0, "magnetic_order": "none"}, "notes_on_the_results": {"notes": ["The band edges are HSE06's, by our DFT code, 0.6 eV apart. Aligned by the mean electrostatic potential, HSE06's valence-band top lies 0.17 eV below r²SCAN's, and its conduction-band bottom 0.11 eV above r²SCAN's, whose gap is 0.33 eV with the supercell's settings. Unless it is said below, a deep level stays put while those edges move, so its depth changes by that edge's shift.", "The defect's levels aren't settled, since at a charge of 0 the whole cell rearranged. Started from the same rearrangement, the perfect supercell gains nothing that matters in PBEsol, so the rearrangement is the defect's own, and reaches too far for this cell.", "The study goes on without counting those runs of the defect, so none of the numbers below is settled. As the Fermi level rises through the gap, the defect's charge goes from 0 to −1, then −2. (0/−1) isn't settled: at a charge of 0, a state that holds its hole may be missing. (−1/−2) lies 0.30 eV above the valence-band top and 0.31 eV below the conduction-band bottom. It isn't known whether the defect can turn positive.", "At a charge of −2, it has 6 Ca at 2.59 Å, where O had 6 Ca at 2.36 Å. At a charge of −1, with one unpaired electron and 43% of the atoms' spin on one Si, it has 6 Ca at 2.61 Å, where O had 6 Ca at 2.36 Å.", "Formation energy, not settled: 4.83 eV with the Fermi level in mid-gap (5.14 eV or less at the valence-band top and 4.21 eV at the conduction-band bottom), under the conditions of growth that favour the defect most, with chemical potentials, counted from the elements at 0 K, of −0.79 eV for Si and −6.12 eV for O, in equilibrium with solid CaSi from the Materials Project and solid Ca₅Si₃ from the Materials Project. Under the conditions that favour it least, it costs 0.66 eV more.", "At a charge of −1 the defect can capture an electron from the conduction-band bottom, which frees 0.31 eV. Its luminescence isn't settled, since its levels aren't, so these numbers are only for information. The atoms then move, by 1.6 amu^½ Å in mass-weighted distance, and give 0.25 eV to phonons, so the emission peaks at 0.06 eV. Of that relaxation, 0.10 eV is the correction for the cell's size, mostly for the ions' polarisation beyond it. The motion and its forces are only those within the cell. By the forces that set off that motion, the phonons' mean energy is 33 meV, and so the Huang–Rhys factor is 7.6. That makes the band 0.22 eV wide at half its height in the cold, and 0.29 eV at 300 K. The two states' parabolas cross 0.00 eV up, which is the classical barrier to capture without light. Any error in HSE06's gap passes into these energies.", "At a charge of 0 at least one starting structure didn't settle, or rearranged the whole cell, and is left out. Not every starting structure settled in the search for a distortion that traps a hole at a charge of −2, so a lower state at a charge of −1 may have been missed.", "These further numbers aren't settled. Another state at a charge of 0 isn't counted, since the whole cell rearranged. If it is counted, then by r²SCAN's own states, at 0, −1 and −2, (0/−1) lies 1.14 eV inside the conduction band, and the charge is 0 throughout the gap. The formation energy in mid-gap is then 3.39 eV, under the conditions of growth that favour the defect most.", "The remaining notes are on the crystal's structure and ground state.", "In r²SCAN, a gap as narrow as this crystal's is often half the real one, or less."]}, "run_times": {"this_property": ["Our DFT code, r²SCAN single point (20 atoms, 24 k-points): 11 s on 4 vCPUs (AMD EPYC).", "Our DFT code, HSE06 single point (20 atoms, 32 k-points): 1.8 min on 16 vCPUs (AMD EPYC).", "Our DFT code, r²SCAN single point with band energies (20 atoms, 54 k-points, bands at 4 k-points): 20 s on 4 vCPUs (AMD EPYC).", "Our DFT code, r²SCAN DFPT permittivity and Born charges with their ground state (20 atoms, 24 k-points): 2.4 min on 16 vCPUs (AMD EPYC).", "Our DFT code, r²SCAN DFPT Γ-point phonons with their ground state (20 atoms, 24 k-points): 23 min on 16 vCPUs (AMD EPYC).", "pydefect, finite-size charge corrections, 9 runs: 2 to 3 s each on 4 vCPUs, summing to 20 s.", "Its runs, timed or not, include those on the perfect crystal, and any on an element, but not those behind its hull of competing phases."]}}